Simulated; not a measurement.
{"material": "amorphous SiO₂/largely crystalline HfO₂ with an oxide layer of Ce, at 10.9×10¹⁴ cations/cm²", "family": "thinner and thicker dipole layers between amorphous silica and largely crystalline hafnia", "design": {"dopant": "Ce", "codopant": null, "share": 50, "cations": 12}, "added_cations_1e14_per_cm2": {"Ce": 10.88}, "method": "Learned potentials made this structure. NEP89 quenched the two films, and PET-MAD relaxed them, and then, with every mass set to 25 u, melted the middle of the stack at 5000 K, held it at 3200 K for 4.5 ps, cooled it to 1400 K in 9 ps and then to 100 K, and relaxed it. r²SCAN at 500 eV (PAW, Γ point, dipole correction) then relaxed it for up to 12 steps, towards 0.12 eV/Å. Atoms tagged 0 stayed where the potentials put them, and those tagged 2 moved as one body. The undoped stacks' and crystalline oxides' values were calculated beforehand in the DFT code, with the same PAW files. A threshold shift is the vacuum step of a blank, which is the same stack with a layer of HfO₂, less this stack's. The blank's layer has as many cations as this one. What HSE06 adds to the blank is taken from a blank with eight. No cell was tested for whether bonds still join the silica to the hafnia.", "check_against_measurements": "At this dose the method failed its check. With La, Al and Y, mean shifts from the blank were 0.37 V off, where predicting no shift gives 0.29, though the three came out in the measured order. From the stack with no layer, which wasn't the check's zero, they were 0.20 V off. The measured values were interpolated or scaled from other doses, and the other elements and quantities are unchecked at this one. No measured shift was compared for Ce.", "limits": "There is no silicon channel, gate metal or fixed charge, and the layer was put at the interface by hand. The potentials have no explicit long-range electrostatics. PET-MAD's energies favour large dipoles more than r²SCAN's do, so it probably exaggerates differences between layers. The slab's free faces can set its gap. The melt's height is fixed by an assumed volume for each oxide, which the added thickness mostly repeats.", "note": "This is one small glass. Its step scatters from glass to glass by 0.6 to 1.2 V, depending on the layer, so only the mean of many is a prediction. A state's shares are as the DFT code divides it among the atoms, and another division would give other shares.", "zero_of_the_shifts": "The blank only adds HfO₂ to HfO₂, which should shift nothing, yet its vacuum step lies 0.41 ± 0.05 V from that of the stack with no layer, for an unknown cause. So the zero of these shifts is unsure by about that much, and those from the blank were mostly more negative than the measured ones.", "threshold_shift_of_all_cells_V": {"mean": -0.742, "standard_error": 0.063, "cells": 125, "mean_from_the_stack_with_no_layer": -0.341}, "r2SCAN": {"vacuum_step_hafnia_less_silica_eV": -0.796, "slab_gap_eV": 0.648, "highest_filled_state_shares": {"O": 0.95, "Si": 0.0, "Hf": 0.05, "Ce": 0.0}, "lowest_empty_state_shares": {"O": 0.03, "Si": 0.0, "Hf": 0.0, "Ce": 0.97}, "threshold_shift_V": -0.35, "largest_force_left_eV_per_angstrom": 0.996, "dopants": {"Ce": {"effective_coordination_number": 4.88, "oxygen_bond_angstrom": 2.218, "share_of_its_oxygens_on_Si": 0.52, "share_of_its_oxygens_on_Hf": 0.33}}, "Si_O_Si_bridges": 37, "oxygens_on_one_Si": 23, "O_O_bonds": 0}, "structure_from_the_learned_potentials": {"cell_angstrom": [10.5, 10.5, 31.0], "elements": "O Si Si O O Si Si O O Si O O Si O O O O O Si O O O O O O O O O Si O O Si O O O Si Si O O O Si O O O Si O O Si O O Si Si Si O Si O O O O Si O O Si Si Si O Si Si O O O O O O Hf O Hf Hf O O O O Hf Hf O Hf O O O O O O Hf Hf O O Hf Hf O O Hf O O Hf Hf O O O O Hf Hf O O Hf O O Hf O O O O O Hf O O Hf O Hf O Hf O O O O Hf O O O Hf O O O O Hf O Ce Ce Ce Ce Ce Ce O O O O O Ce O Ce Ce O O O O O O O O O O O O Ce O O O O Ce Ce O", "tags": "011101000001011010001111010101010000000011110111101000111001010111011001112211222121221112221211221122122221111211211122121212111222221211221121111111111111111111111111111111111111", "positions_angstrom": [[0.079, 10.281, 7.676], [10.201, 0.453, 16.899], [7.48, 5.857, 10.213], [5.837, 4.918, 16.906], [1.404, 2.57, 7.472], [6.678, 3.144, 9.321], [5.028, 10.358, 7.04], [2.867, 2.865, 5.362], [10.083, 4.404, 7.695], [9.795, 4.608, 6.084], [2.537, 8.238, 8.444], [8.069, 3.054, 10.417], [1.362, 2.436, 5.85], [1.761, 1.339, 11.98], [8.414, 8.324, 11.837], [9.0, 10.304, 5.517], [6.932, 7.369, 9.908], [5.268, 10.115, 8.619], [1.043, 3.939, 8.272], [8.203, 4.44, 5.733], [8.627, 9.295, 9.371], [1.264, 0.091, 17.094], [0.468, 9.582, 13.311], [0.833, 9.202, 10.094], [4.459, 1.349, 6.736], [7.35, 9.061, 19.851], [0.972, 0.906, 5.46], [6.413, 9.718, 10.947], [0.024, 10.211, 6.038], [0.672, 4.092, 9.877], [4.045, 9.175, 6.507], [2.762, 2.304, 12.908], [6.815, 3.069, 7.516], [0.403, 8.743, 5.517], [2.076, 5.134, 7.877], [9.358, 0.05, 8.728], [3.682, 5.298, 8.099], [0.218, 3.483, 5.323], [10.279, 6.094, 5.634], [7.656, 1.917, 5.397], [3.798, 3.702, 10.476], [9.086, 5.858, 9.939], [7.215, 5.636, 11.843], [5.127, 7.239, 14.142], [0.621, 7.326, 6.257], [3.771, 5.186, 9.729], [5.337, 3.284, 10.391], [5.564, 0.301, 10.036], [6.539, 1.464, 9.572], [2.228, 7.192, 6.046], [9.152, 6.352, 15.716], [4.264, 2.882, 6.208], [7.805, 0.562, 6.262], [8.265, 0.832, 7.807], [9.086, 1.934, 11.039], [2.862, 2.652, 9.604], [8.206, 7.247, 16.691], [6.435, 10.212, 6.258], [4.238, 3.925, 7.465], [0.009, 5.416, 10.569], [4.31, 6.599, 7.345], [1.011, 6.715, 10.267], [3.308, 7.849, 7.055], [4.991, 4.283, 15.626], [1.09, 7.912, 9.141], [9.944, 1.194, 9.784], [7.058, 3.302, 5.945], [7.613, 8.721, 10.483], [9.837, 2.864, 12.184], [5.545, 3.432, 5.328], [0.199, 7.421, 7.842], [4.24, 1.673, 13.194], [9.78, 7.282, 22.058], [9.818, 8.949, 20.102], [4.263, 3.774, 24.151], [0.381, 3.777, 25.625], [5.978, 9.07, 21.525], [3.202, 7.249, 20.326], [5.678, 5.529, 23.668], [3.149, 5.524, 23.863], [2.823, 0.273, 25.673], [7.083, 7.315, 21.859], [6.926, 2.023, 25.251], [0.622, 5.516, 21.523], [8.4, 5.525, 23.863], [6.927, 9.023, 25.251], [10.208, 2.014, 16.355], [2.046, 8.884, 19.9], [2.017, 2.045, 19.911], [8.072, 7.273, 25.675], [5.632, 3.777, 25.623], [5.676, 2.027, 23.666], [3.164, 3.766, 20.116], [1.678, 9.022, 25.253], [4.595, 5.489, 19.885], [1.962, 5.589, 19.849], [1.677, 5.523, 25.254], [4.264, 7.275, 24.152], [3.685, 0.419, 17.994], [9.599, 5.571, 20.15], [1.677, 2.023, 25.251], [0.382, 0.277, 25.624], [1.816, 3.804, 21.675], [9.514, 3.774, 24.151], [9.514, 7.276, 24.151], [0.381, 7.279, 25.627], [0.427, 2.028, 23.668], [6.998, 6.154, 19.608], [9.771, 0.266, 21.983], [5.65, 6.43, 18.169], [5.856, 5.572, 21.527], [3.15, 9.023, 23.863], [10.326, 5.55, 12.176], [8.64, 3.635, 20.222], [8.073, 0.273, 25.674], [9.81, 3.748, 22.006], [8.587, 0.27, 20.264], [7.076, 3.934, 21.507], [2.822, 7.271, 25.676], [3.149, 2.026, 23.862], [5.727, 8.246, 17.258], [8.399, 9.025, 23.863], [8.52, 7.36, 20.426], [2.823, 3.773, 25.677], [4.595, 2.222, 20.039], [9.513, 0.275, 24.15], [7.09, 0.277, 21.729], [5.956, 2.084, 21.483], [4.618, 0.283, 21.982], [4.262, 0.275, 24.15], [5.631, 0.278, 25.624], [0.428, 5.529, 23.669], [8.399, 2.025, 23.861], [5.631, 7.278, 25.626], [0.7, 8.998, 21.548], [0.428, 9.028, 23.667], [1.78, 7.23, 21.814], [1.781, 0.244, 21.774], [6.928, 5.523, 25.253], [5.678, 9.027, 23.668], [4.536, 3.878, 21.979], [9.868, 2.016, 20.076], [8.073, 3.773, 25.676], [0.718, 2.014, 21.557], [2.255, 7.698, 15.991], [8.092, 2.961, 16.594], [7.531, 9.415, 16.781], [6.738, 7.727, 13.485], [5.652, 1.165, 14.628], [2.644, 1.895, 16.641], [3.471, 9.023, 16.828], [6.718, 9.582, 14.693], [6.792, 4.836, 9.213], [4.639, 8.825, 20.041], [8.225, 2.29, 14.31], [8.785, 0.677, 12.025], [2.121, 0.697, 10.0], [4.587, 2.718, 16.014], [3.314, 0.269, 20.121], [8.143, 4.192, 13.194], [4.489, 7.182, 21.992], [4.093, 0.428, 10.691], [3.586, 5.076, 15.538], [6.064, 3.981, 14.428], [3.62, 7.012, 18.163], [3.134, 3.641, 11.984], [9.47, 10.158, 15.654], [8.563, 4.855, 15.304], [1.876, 2.35, 14.292], [2.71, 3.74, 17.958], [6.81, 1.051, 16.515], [9.098, 0.223, 18.098], [2.107, 5.728, 16.994], [7.366, 1.965, 19.946], [0.111, 6.019, 16.316], [8.513, 3.957, 18.223], [3.829, 0.2, 15.45], [10.478, 7.848, 12.555], [10.157, 1.112, 13.747], [9.044, 7.103, 14.228]]}, "structure_after_r2SCAN": {"cell_angstrom": [10.5, 10.5, 31.0], "elements": "O Si Si O O Si Si O O Si O O Si O O O O O Si O O O O O O O O O Si O O Si O O O Si Si O O O Si O O O Si O O Si O O Si Si Si O Si O O O O Si O O Si Si Si O Si Si O O O O O O Hf O Hf Hf O O O O Hf Hf O Hf O O O O O O Hf Hf O O Hf Hf O O Hf O O Hf Hf O O O O Hf Hf O O Hf O O Hf O O O O O Hf O O Hf O Hf O Hf O O O O Hf O O O Hf O O O O Hf O Ce Ce Ce Ce Ce Ce O O O O O Ce O Ce Ce O O O O O O O O O O O O Ce O O O O Ce Ce O", "tags": "011101000001011010001111010101010000000011110111101000111001010111011001112211222121221112221211221122122221111211211122121212111222221211221121111111111111111111111111111111111111", "positions_angstrom": [[0.079, 10.281, 7.676], [10.944, 0.828, 16.478], [7.575, 5.906, 10.093], [6.465, 5.092, 16.741], [1.404, 2.57, 7.472], [6.742, 3.192, 9.248], [5.028, 10.358, 7.04], [2.867, 2.865, 5.362], [10.083, 4.404, 7.695], [9.795, 4.608, 6.084], [2.537, 8.238, 8.444], [8.155, 3.152, 10.279], [1.362, 2.436, 5.85], [2.137, 1.518, 12.214], [8.488, 8.323, 11.775], [9.0, 10.304, 5.517], [6.972, 7.397, 9.829], [5.268, 10.115, 8.619], [1.043, 3.939, 8.272], [8.203, 4.44, 5.733], [8.628, 9.292, 9.347], [2.001, 0.716, 16.727], [0.503, 9.788, 12.794], [0.798, 9.201, 10.071], [4.459, 1.349, 6.736], [8.293, 9.387, 19.251], [0.972, 0.906, 5.46], [6.418, 9.709, 10.936], [0.024, 10.211, 6.038], [0.708, 4.086, 9.872], [4.045, 9.175, 6.507], [3.332, 2.49, 12.919], [6.815, 3.069, 7.516], [0.403, 8.743, 5.517], [2.076, 5.134, 7.877], [9.358, 0.05, 8.728], [3.682, 5.298, 8.099], [0.218, 3.483, 5.323], [10.279, 6.094, 5.634], [7.656, 1.917, 5.397], [3.904, 3.8, 10.439], [9.191, 5.949, 9.846], [7.389, 5.683, 11.708], [5.206, 7.962, 14.437], [0.621, 7.326, 6.257], [3.805, 5.27, 9.713], [5.414, 3.368, 10.262], [5.599, 0.308, 10.019], [6.586, 1.483, 9.626], [2.228, 7.192, 6.046], [9.631, 6.319, 15.61], [4.264, 2.882, 6.208], [7.805, 0.562, 6.262], [8.265, 0.832, 7.807], [9.014, 1.976, 10.979], [2.921, 2.69, 9.695], [8.622, 7.169, 16.589], [6.435, 10.212, 6.258], [4.238, 3.925, 7.465], [0.078, 5.448, 10.484], [4.31, 6.599, 7.345], [1.094, 6.73, 10.239], [3.308, 7.849, 7.055], [5.655, 4.715, 15.345], [1.099, 7.932, 9.11], [9.924, 1.144, 9.839], [7.058, 3.302, 5.945], [7.622, 8.725, 10.461], [10.014, 2.808, 12.015], [5.545, 3.432, 5.328], [0.199, 7.421, 7.842], [4.878, 1.921, 12.834], [10.777, 7.656, 21.542], [10.754, 9.339, 19.596], [5.278, 4.156, 23.662], [1.396, 4.159, 25.136], [6.935, 9.426, 21.046], [4.176, 7.624, 19.874], [6.693, 5.911, 23.179], [4.164, 5.906, 23.374], [3.838, 0.655, 25.185], [8.091, 7.725, 21.393], [7.942, 2.406, 24.762], [1.6, 5.898, 21.052], [9.415, 5.907, 23.374], [7.942, 9.405, 24.763], [10.517, 2.215, 15.655], [2.988, 9.235, 19.401], [2.987, 2.408, 19.484], [9.087, 7.655, 25.186], [6.647, 4.159, 25.134], [6.691, 2.409, 23.177], [4.151, 4.13, 19.699], [2.693, 9.404, 24.764], [5.528, 5.879, 19.472], [2.89, 5.976, 19.368], [2.692, 5.905, 24.765], [5.279, 7.657, 23.664], [4.57, 0.718, 17.498], [10.583, 5.946, 19.632], [2.692, 2.406, 24.762], [1.397, 0.659, 25.136], [2.802, 4.195, 21.226], [10.53, 4.156, 23.662], [10.529, 7.658, 23.663], [1.396, 7.661, 25.138], [1.442, 2.41, 23.179], [7.95, 6.412, 19.266], [10.767, 0.639, 21.492], [6.623, 6.748, 17.786], [6.842, 5.941, 21.077], [4.165, 9.405, 23.374], [10.41, 5.539, 12.095], [9.584, 4.043, 19.777], [9.088, 0.655, 25.185], [10.804, 4.154, 21.51], [9.562, 0.648, 19.802], [8.055, 4.265, 21.079], [3.837, 7.653, 25.187], [4.164, 2.408, 23.373], [6.532, 8.604, 16.92], [9.414, 9.407, 23.374], [9.489, 7.707, 19.952], [3.838, 4.156, 25.188], [5.568, 2.602, 19.514], [10.528, 0.657, 23.661], [8.067, 0.645, 21.183], [6.904, 2.461, 20.983], [5.619, 0.671, 21.48], [5.278, 0.657, 23.662], [6.646, 0.661, 25.135], [1.443, 5.911, 23.18], [9.414, 2.408, 23.372], [6.646, 7.66, 25.138], [1.666, 9.37, 21.056], [1.443, 9.41, 23.178], [2.78, 7.609, 21.353], [2.756, 0.6, 21.301], [7.943, 5.905, 24.764], [6.693, 9.41, 23.18], [5.537, 4.226, 21.49], [10.794, 2.402, 19.618], [9.088, 4.155, 25.187], [1.688, 2.387, 21.082], [2.718, 7.991, 15.978], [8.417, 2.983, 16.627], [8.326, 9.611, 16.6], [6.875, 7.676, 13.587], [6.446, 1.103, 14.059], [3.668, 2.271, 16.328], [4.36, 9.214, 16.378], [7.566, 9.605, 14.387], [6.883, 4.895, 9.097], [5.588, 9.18, 19.564], [8.22, 2.524, 14.137], [8.459, 0.88, 12.048], [2.108, 0.791, 10.222], [5.714, 3.043, 15.37], [4.266, 0.62, 19.672], [8.532, 4.483, 13.118], [5.51, 7.577, 21.511], [4.108, 0.4, 10.659], [4.139, 5.251, 15.287], [6.613, 5.333, 14.125], [4.527, 7.312, 17.705], [3.399, 3.86, 11.987], [10.314, 10.232, 15.401], [9.146, 4.801, 15.219], [2.726, 2.655, 14.401], [3.674, 4.06, 17.626], [7.442, 1.015, 16.241], [9.842, 0.724, 17.672], [2.764, 6.059, 16.839], [8.281, 2.365, 19.355], [0.662, 6.289, 16.069], [9.338, 4.232, 17.791], [4.72, 0.346, 14.978], [10.564, 7.935, 12.385], [10.293, 1.255, 13.58], [9.29, 7.06, 14.102]]}, "run_times": ["melt and quench of 2 cells with the learned potential PET-MAD, 64 runs (180 atoms): 2,544 to 5,465 s each on 4 vCPUs (AMD EPYC, Intel Xeon).", "r²SCAN relaxation, 127 runs (180 atoms): 558 to 12,392 s each on 16 vCPUs (AMD EPYC, Intel Xeon).", "HSE06 single point, 4 runs (180 atoms): 775 to 987 s each on 16 vCPUs (AMD EPYC, Intel Xeon)."]}